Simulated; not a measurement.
{"formula": "CsSrF3", "space_group": "R-3c", "property": "refractive index and optical absorption", "method": {"name": "r²SCAN by independent particles, moved to HSE06's gap, without excitons, local fields, phonons or spin–orbit coupling", "program": "dft", "known_error": "In our tests on 54 crystals with direct gaps over 1.2 eV, it missed the refractive index measured below the gap by 3% on average, while Abbe numbers were about a quarter too high, and absorption near the edge was often only half the measured."}, "notes": ["The onsets rest on HSE06's gap, which is too narrow in such halides, and leave out excitons, which lower a real edge and so take back part of that error. In our tests on five, that gap lay from 1.5 eV under the measured edge of absorption to 0.3 above it.", "The remaining notes are on the crystal's structure and ground state.", "The gap of a halide in r²SCAN is typically 25 to 35% too narrow, by our tests."], "structure": {"cell": {"a": 6.746, "c": 16.328}, "sites": [["Cs", "6a", 0, 0, 0.25], ["Sr", "6b", 0, 0, 0], ["F", "18e", 0.4559, 0, 0.25]], "relaxed_in": "r²SCAN", "starting_structure": "a calculated one from the Open Quantum Materials Database"}, "values": {"refractive_index_at_long_wavelengths": 1.47, "electronic_permittivity": 2.17, "refractive_index_at_589_nm": 1.48, "birefringence_at_long_wavelengths": 0.002, "birefringence_at_589_nm": 0.002, "abbe_number": 88, "onset_of_direct_absorption_at_1_per_μm_eV": 8.53, "onset_above_band_gap_eV": 0.05, "onset_of_direct_absorption_at_10_per_μm_eV": 9.45, "direct_absorption_at_589_nm_per_μm": 0, "efficiency_of_an_ideal_solar_cell_0.5_μm_thick_by_direct_absorption_percent": 0.0}, "ground_state": {"method": "r²SCAN", "program": "dft", "energy_above_hull_meV_per_atom": 15, "magnetic_order": "none"}, "notes_on_the_results": {"notes": ["Every transition is moved up by 1.23 eV, which makes the least direct gap 8.50 eV, as in HSE06. That is also its band gap, to within 0.02 eV.", "The transition across r²SCAN's least direct gap, at Γ, is allowed: its Kane energy 2|p|²/m is 3.70 eV, as a mean over polarisations (3.8 across c and 3.5 along c). That is summed over the 3 transitions within about 0.03 eV of the lowest.", "The polarisations' onsets lie close together: their spread, from where one reaches 1 per μm to where all do, is 0.01 eV.", "Up to 15 eV, the mean ε₂, smoothed by 0.1 eV, has a peak of 2.8 at 11.1 eV."]}, "run_times": {"this_property": ["HSE06 single point with band energies (10 atoms, 3×3×3 k-mesh, bands at 4 k-points): 9 s on 16 vCPUs (Intel Xeon).", "r²SCAN single point with independent-particle optics (10 atoms, 108 k-points, 98 bands, k·p interpolation between the k-points): 47 s on 4 vCPUs (Intel Xeon).", "r²SCAN single point with independent-particle optics (10 atoms, 108 k-points, 1 k-point for the optics, 40 empty bands): 13 s on 4 vCPUs (Intel Xeon).", "Together these used 6.4 vCPU-minutes."]}}